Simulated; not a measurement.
{"formula": "Ca4ZnAl3", "space_group": "Pmm2", "property": "Bader charges", "method": {"name": "r²SCAN, with Bader's analysis of the density", "program": "our DFT code", "known_error": "In our tests on over 100 crystals, our DFT code's and VASP's mean charges of an element differed by 0.01 e in the median, and by about 0.3 e at most, in perchlorates, where our DFT code's match a calculation with all the electrons."}, "notes": ["Sites are numbered by element in the order of the structure's list, and are given only where an element's atoms differ by 0.05 e or more.", "A Bader charge is not an oxidation state: in a salt it's usually smaller, and in an alloy it also counts how the atoms share the space.", "Our own script averages the atoms' charges, and gives any maximum of the density on a bond between two like atoms of a non-metal or metalloid to those atoms.", "Electrons between the atoms, as in an electride, count as an atom's unless the density has a maximum there."], "structure": {"cell": {"a": 4.03, "b": 4.555, "c": 11.797}, "sites": [["Ca", "1a", 0, 0, 0], ["Ca", "1b", 0, 0.5, 0.3055], ["Ca", "1c", 0.5, 0, 0.5077], ["Ca", "1d", 0.5, 0.5, 0.8009], ["Zn", "1a", 0, 0, 0.711], ["Al", "1b", 0, 0.5, 0.5943], ["Al", "1c", 0.5, 0, 0.2168], ["Al", "1d", 0.5, 0.5, 0.0888]], "relaxed_in": "r²SCAN", "starting_structure": "a calculated one from the Alexandria database"}, "values": {"mean_charges_e": {"Ca": 1.31, "Zn": -1.56, "Al": -1.22}, "charges_of_unlike_sites_e": {"Al1": -1.04, "Al2": -1.29, "Al3": -1.33}, "mean_basin_volumes_Å3": {"Ca": 16.6, "Zn": 37.0, "Al": 37.7}}, "ground_state": {"method": "r²SCAN", "program": "our DFT code", "energy_above_hull_meV_per_atom": 36, "magnetic_order": "none"}, "run_times": {"this_property": ["Our DFT code, r²SCAN single point with Bader charges (8 atoms, 432 k-points): 34 s on 4 vCPUs (AMD EPYC)."]}}